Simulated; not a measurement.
{"formula": "Mg3IrPd2In3", "space_group": "P-62m", "property": "plasma frequency and Fermi velocity", "method": {"name": "r²SCAN", "program": "The DFT code and BoltzTraP2 26.3.1", "known_error": "In our tests on 28 metals, its plasma frequencies missed the measured ones by 13% in the median and were mostly too high, most of all in the magnets Fe and FeSn, at 1.7 and 2.6 times the measured."}, "notes": ["BoltzTraP2 interpolated the bands from 1708 irreducible k-points. The sums over the Fermi surface are at 300 K, without spin–orbit coupling. The plasma frequency is Drude's, unscreened. All electrons are taken to have one mean free path λ, which isn't calculated. Correlations that make electrons heavier are left out."], "structure": {"cell": {"a": 7.658, "c": 3.276}, "sites": [["Mg", "3f", 0.383, 0, 0], ["Ir", "1a", 0, 0, 0], ["Pd", "2d", "1/3", "2/3", 0.5], ["In", "3g", 0.7147, 0, 0.5]], "relaxed_in": "r²SCAN", "starting_structure": "a calculated one from the Alexandria database"}, "values": {"plasma_frequency_eV": 4.6, "rms_fermi_velocity_1e5_m_per_s": 6.43, "resistivity_times_mean_free_path_1e-16_ohm_m2": 16.2, "lowest_plasma_frequency_eV": 4.37, "highest_plasma_frequency_eV": 4.72, "resistivity_times_mean_free_path_along_best_axis_1e-16_ohm_m2": 16.1, "resistivity_times_mean_free_path_along_worst_axis_1e-16_ohm_m2": 16.2}, "ground_state": {"method": "r²SCAN", "program": "dft", "energy_above_hull_meV_per_atom": 57, "magnetic_order": "none"}, "notes_on_the_results": {"notes": ["The plasma frequency is 4.72 eV in the ab plane and 4.37 along c, with a root mean square of 4.60. On their own k-mesh, these sums have 0.36 states per eV and atom at the Fermi level.", "The resistivity times λ is 16.2 × 10⁻¹⁶ Ω m² in the ab plane and 16.1 along c, with a harmonic mean of 16.2."]}, "run_times": {"this_property": ["r²SCAN single point with band energies (9 atoms, 300 k-points, bands at 56 k-points): 23 s on 4 vCPUs (AMD EPYC).", "r²SCAN single point with band energies, 8 runs (9 atoms, 300 k-points): from 11 s (bands at 132 k-points) to 53 s (bands at 1,708 k-points) on 16 vCPUs (AMD EPYC), summing to 2.8 min.", "BoltzTraP2, band interpolation and Boltzmann transport, 5 runs (9 atoms, 5 bands): from 7 s (56 irreducible k-points) to 28 s (1,708 irreducible k-points) on 4 vCPUs (Intel Xeon), summing to 66 s.", "Together these used 51 vCPU-minutes."]}}